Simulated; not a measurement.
{"formula": "Na6ZnGe2", "space_group": "C2/m", "property": "band gap", "method": {"name": "HSE06, without phonons or spin–orbit coupling", "program": "dft", "known_error": "In our tests HSE06 closed several narrow gaps, of up to 0.3 eV, and an optical one of 0.75 eV. A zero can also be false where the real crystal has a lower symmetry."}, "caution": "The crystal's structure or ground state is in some doubt; see the notes after the results.", "structure": {"cell": {"a": 9.681, "b": 5.199, "c": 8.972, "beta": 100.02}, "sites": [["Na", "4i", 0.1774, 0, 0.5821], ["Na", "4i", 0.2914, 0, 0.923], ["Na", "4i", 0.4669, 0, 0.2702], ["Zn", "2a", 0, 0, 0], ["Ge", "4i", 0.1426, 0, 0.2451]], "relaxed_in": "r²SCAN", "starting_structure": "a calculated one from the Open Quantum Materials Database"}, "values": {"band_gap_eV": 0.0}, "ground_state": {"method": "r²SCAN", "program": "dft", "energy_above_hull_meV_per_atom": 0, "band_gap_eV": 0.0, "magnetic_order": "none"}, "notes_on_the_results": {"notes": ["The valence and conduction bands overlap, by at least 0.18 eV.", "The remaining notes are on the crystal's structure and ground state.", "The ground state's bands, in r²SCAN, touch or overlap only slightly, and that functional can close a real gap."]}, "run_times": {"this_property": ["HSE06 single point with band energies (9 atoms, 81 k-points, bands at 5 k-points): 29 s on 16 vCPUs (Intel Xeon)."]}}